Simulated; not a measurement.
{"formula": "Ba3In8Ga3", "space_group": "C2/m", "property": "Bader charges", "method": {"name": "r²SCAN, with Bader's analysis of the density", "program": "our DFT code", "known_error": "In our tests on over 100 crystals, our DFT code's and VASP's mean charges of an element differed by 0.01 e in the median, and by about 0.3 e at most, in perchlorates, where our DFT code's match a calculation with all the electrons."}, "notes": ["Sites are numbered by element in the order of the structure's list, and are given only where an element's atoms differ by 0.05 e or more.", "A Bader charge is not an oxidation state: in a salt it's usually smaller, and in an alloy it also counts how the atoms share the space.", "Our own script averages the atoms' charges, and gives any maximum of the density on a bond between two like atoms of a non-metal or metalloid to those atoms.", "Electrons between the atoms, as in an electride, count as an atom's unless the density has a maximum there."], "values": {"mean_charges_e": {"Ba": 1.18, "In": -0.28, "Ga": -0.45}, "charges_of_unlike_sites_e": {"In1": -0.29, "In2": -0.2, "In3": -0.39, "In4": -0.22, "Ga1": -0.31, "Ga2": -0.52}, "mean_basin_volumes_Å3": {"Ba": 28.1, "In": 29.1, "Ga": 26.2}}, "structure": {"cell": {"a": 18.268, "b": 4.867, "c": 11.218, "beta": 127.49}, "sites": [["Ba", "2a", 0, 0, 0], ["Ba", "4i", 0.3202, 0, 0.3219], ["In", "4i", 0.1443, 0, 0.8716], ["In", "4i", 0.1568, 0, 0.4217], ["In", "4i", 0.3356, 0, 0.9563], ["In", "4i", 0.4963, 0, 0.7124], ["Ga", "2c", 0, 0, 0.5], ["Ga", "4i", 0.3382, 0, 0.7106]], "relaxed_in": "r²SCAN", "starting_structure": "a calculated one from the Alexandria database"}, "ground_state": {"method": "r²SCAN", "program": "our DFT code", "energy_above_hull_meV_per_atom": 86, "magnetic_order": "none"}, "run_times": {"this_property": ["Our DFT code, r²SCAN single point with Bader charges (14 atoms, 240 k-points): 33 s on 16 vCPUs (Intel Xeon)."]}}